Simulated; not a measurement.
{"formula": "Y2Fe17C3", "space_group": "R-3m", "property": "electric field gradients and quadrupole couplings", "method": {"name": "r²SCAN", "program": "dft", "known_error": "In our tests on 74 crystals, none a known magnet or with a U, 83 quadrupole couplings lay typically 10% from the measured ones, but small ones can be far off, and in four salts with nearly degenerate d orbitals Fe's Mössbauer splittings were mostly 1.6 to 3 times too large."}, "notes": ["The gradients are for atoms at rest. Vzz is the tensor's principal value of largest size. A site's number counts its element's sites in the structure's order.", "The gradients are those of the magnetic state, whose order, uneven filling of the orbitals or slight distortion can give a site a gradient or an asymmetry that the structure's symmetry forbids. Where it makes a site's atoms differ, the largest is given.", "The remaining notes are on the crystal's structure and ground state.", "r²SCAN puts the magnetic metals Cr, Fe and Co too low in energy beside many of their compounds, so one that has been made can seem unstable, most of all where that element is among its competing phases.", "r²SCAN can give a metal moments that are too large, or that the real one lacks, and can choose the wrong order."], "caution": "Some of these results are doubtful; see the notes after them.", "structure": {"cell": {"a": 8.713, "c": 12.534}, "sites": [["Y", "6c", 0, 0, 0.3419], ["Fe", "6c", 0, 0, 0.0961], ["Fe", "9d", 0.5, 0, 0.5], ["Fe", "18f", 0.2835, 0, 0], ["Fe", "18h", 0.1626, 0.8374, 0.1795], ["C", "9e", 0.5, 0, 0]], "relaxed_in": "r²SCAN", "starting_structure": "a calculated one from the Materials Project"}, "values": {"sites": {"Y": {"Vzz_1e21_V_per_m2": 7.96, "asymmetry": 0.0}, "Fe1": {"Vzz_1e21_V_per_m2": 0.81, "asymmetry": 0.0}, "Fe2": {"Vzz_1e21_V_per_m2": 5.67, "asymmetry": 0.24}, "Fe3": {"Vzz_1e21_V_per_m2": 1.99, "asymmetry": 0.8}, "Fe4": {"Vzz_1e21_V_per_m2": 5.88, "asymmetry": 0.2}, "C": {"Vzz_1e21_V_per_m2": 0.74, "asymmetry": 0.37, "Vzz_axis": "at 90° to its shortest bond (to Fe)"}}}, "ground_state": {"method": "r²SCAN", "program": "dft", "energy_above_hull_meV_per_atom": 49, "magnetic_order": "ferromagnetic"}, "notes_on_the_results": {"notes": ["By Löwdin's projections, C's p orbital along the axis of Vzz holds 1.20 electrons, and the two across it 1.20 each on average. These counts move charge from anions to cations, so they compare only between sites with like neighbours, and to about 0.03 electron. In our tests an imbalance of under 0.2 electron followed the gradient poorly.", "At Y, Fe1, Fe2, Fe3 and Fe4, a coarser mesh of k-points may change the gradient by up to a quarter, or by 0.04 × 10²¹ V/m² where it is small.", "Where the asymmetry is near 1, Vzz's sign and axis say little."]}, "run_times": {"this_property": ["r²SCAN single point with electric field gradients, 2 runs (22 atoms, spin-polarised): 63 s (400 k-points) and 1.9 min (864 k-points) on 16 vCPUs (AMD EPYC).", "r²SCAN single point (22 atoms, 400 k-points, spin-polarised): 78 s on 16 vCPUs (AMD EPYC).", "Together these used 67 vCPU-minutes."]}}